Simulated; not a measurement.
{"formula": "CuPdO2", "space_group": "Pmmm", "property": "magnetic ground state among collinear orders", "method": {"name": "r²SCAN+U (U = 3 eV on Cu)", "program": "dft", "known_error": "It can choose the wrong order, or give one to a crystal that really has none, and on three antiferromagnets of divalent Cu in our tests, r²SCAN with a U made the strongest coupling 1.3 to 1.9 times the measured one. Its competing phases and elements may have used any of our builds. Put on one zero, their energies agreed within 0.13 meV per atom in nine of ten, but about one magnetic run in fifty ended in another state."}, "notes": ["The moments are spins alone, and a site's is that within a sphere whose radius is about 0.4 of its atom's shortest bond."], "caution": "Some of these results are doubtful; see the notes after them.", "values": {"magnetic_order": "antiferromagnetic", "kind_of_order_is_decided_in_this_method": true, "net_moment_μB_per_formula_unit": 0.0, "site_moments_μB": {"Cu": [0.57, -0.57]}, "list_of_orders": [{"order": "the ground state's order (spins opposed in all of the Cu–Cu pairs at 2.93 Å, all at 3.02 Å and none at 5.28 Å)", "energy_meV_per_magnetic_atom": -19.0}, {"order": "spins opposed in all of the Cu–Cu pairs at 2.93 Å, none at 3.02 Å and all at 5.28 Å", "energy_meV_per_magnetic_atom": -17.3}, {"order": "spins opposed in all of the Cu–Cu pairs at 2.93 Å, none at 3.02 Å and none at 5.28 Å", "energy_meV_per_magnetic_atom": -10.2}, {"order": "spins opposed in none of the Cu–Cu pairs at 2.93 Å, all at 3.02 Å and all at 5.28 Å", "energy_meV_per_magnetic_atom": -6.2}, {"order": "parallel spins", "energy_meV_per_magnetic_atom": 0}]}, "structure": {"cell": {"a": 2.956, "b": 3.015, "c": 5.253}, "sites": [["Cu", "1a", 0, 0, 0], ["Pd", "1h", 0.5, 0.5, 0.5], ["O", "2s", 0.5, 0, 0.2409]], "relaxed_in": "r²SCAN+U (U = 3 eV on Cu)", "starting_structure": "a calculated one from the Open Quantum Materials Database"}, "ground_state": {"method": "r²SCAN+U", "program": "dft", "energy_above_hull_meV_per_atom": 60}, "notes_on_the_results": {"notes": ["By their coarse meshes of k-points, the list's energies can be several meV off.", "The crystal lies 60 meV per atom above another structure of this formula, one from the Materials Project in space group Pmna.", "Spins are opposed in all of the Cu–Cu pairs at 2.96 Å and in all at 3.01 Å. The spins form alternating (110) layers, 2.1 Å apart.", "This is the lowest state found from ten collinear starts. The list's distances and energies, per Cu, are from rougher runs with fewer k-points, on the structure relaxed from parallel spins. With the two compared states relaxed and with the full k-points, this state lies 23 meV per Cu below parallel spins. The list leaves out further states, from −5.5 up.", "The electrons with a U may settle in several states, and this is the lowest that a search found in this cell.", "The crystal comes out as a metal with its U, which suits insulators: a U favours moments, and an order of charges or orbitals that would open a gap can be missed."]}}